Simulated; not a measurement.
{"formula": "C14H11N3O5", "space_group": "P-1", "property": "electric field gradients and quadrupole couplings", "method": {"name": "r²SCAN+rVV10", "program": "dft", "known_error": "In our tests on 74 crystals, 83 quadrupole couplings of various elements lay typically 10% from the measured ones, and within 25% four times in five, though small ones can be far off."}, "notes": ["The gradients are for atoms at rest. Vzz is the tensor's principal value of largest size. A coupling is the size of eQVzz/h, for the isotope's tabulated quadrupole moment Q (Stone, IAEA, INDC(NDS)-0833, 2021). A site's number counts its element's sites in the structure's order.", "Our tests had no ²H, and no ¹⁴N in a molecule. Where water or a CH₃, NH₃ or NH₄ group turns, a measured coupling is an average, and can be far smaller.", "The remaining notes are on the crystal's structure and ground state.", "In a crystal of molecules, the gap in r²SCAN+rVV10 was typically 35 to 45% narrower than by G₀W₀ in our tests."], "caution": "Some of these results are doubtful; see the notes after them.", "values": {"sites": {"C1": {"Vzz_1e21_V_per_m2": 2.64, "asymmetry": 0.2}, "C2": {"Vzz_1e21_V_per_m2": 1.12, "asymmetry": 0.25}, "C3": {"Vzz_1e21_V_per_m2": 3.7, "asymmetry": 0.84}, "C4": {"Vzz_1e21_V_per_m2": 2.72, "asymmetry": 0.18}, "C5": {"Vzz_1e21_V_per_m2": 3.32, "asymmetry": 0.23}, "C6": {"Vzz_1e21_V_per_m2": -3.11, "asymmetry": 0.17}, "C7": {"Vzz_1e21_V_per_m2": -3.19, "asymmetry": 0.15}, "C8": {"Vzz_1e21_V_per_m2": 3.23, "asymmetry": 0.26}, "C9": {"Vzz_1e21_V_per_m2": 2.93, "asymmetry": 0.24}, "C10": {"Vzz_1e21_V_per_m2": -2.97, "asymmetry": 0.74}, "C11": {"Vzz_1e21_V_per_m2": 2.81, "asymmetry": 0.27}, "C12": {"Vzz_1e21_V_per_m2": 3.58, "asymmetry": 0.31}, "C13": {"Vzz_1e21_V_per_m2": -2.94, "asymmetry": 0.78}, "C14": {"Vzz_1e21_V_per_m2": 3.46, "asymmetry": 0.25}, "H1": {"Vzz_1e21_V_per_m2": 2.82, "asymmetry": 0.07, "isotope": "2H", "quadrupole_coupling_size_MHz": 0.195, "highest_NQR_line_MHz": 0.15}, "H2": {"Vzz_1e21_V_per_m2": 2.78, "asymmetry": 0.04, "isotope": "2H", "quadrupole_coupling_size_MHz": 0.192, "highest_NQR_line_MHz": 0.146}, "H3": {"Vzz_1e21_V_per_m2": 2.88, "asymmetry": 0.03, "isotope": "2H", "quadrupole_coupling_size_MHz": 0.199, "highest_NQR_line_MHz": 0.151}, "H4": {"Vzz_1e21_V_per_m2": 2.81, "asymmetry": 0.04, "isotope": "2H", "quadrupole_coupling_size_MHz": 0.195, "highest_NQR_line_MHz": 0.148}, "H5": {"Vzz_1e21_V_per_m2": 2.86, "asymmetry": 0.07, "isotope": "2H", "quadrupole_coupling_size_MHz": 0.197, "highest_NQR_line_MHz": 0.152}, "H6": {"Vzz_1e21_V_per_m2": 2.77, "asymmetry": 0.02, "isotope": "2H", "quadrupole_coupling_size_MHz": 0.192, "highest_NQR_line_MHz": 0.145}, "H7": {"Vzz_1e21_V_per_m2": 2.89, "asymmetry": 0.04, "isotope": "2H", "quadrupole_coupling_size_MHz": 0.2, "highest_NQR_line_MHz": 0.152}, "H8": {"Vzz_1e21_V_per_m2": 2.83, "asymmetry": 0.08, "isotope": "2H", "quadrupole_coupling_size_MHz": 0.195, "highest_NQR_line_MHz": 0.15}, "H9": {"Vzz_1e21_V_per_m2": 2.87, "asymmetry": 0.06, "isotope": "2H", "quadrupole_coupling_size_MHz": 0.198, "highest_NQR_line_MHz": 0.152}, "H10": {"Vzz_1e21_V_per_m2": 2.88, "asymmetry": 0.04, "isotope": "2H", "quadrupole_coupling_size_MHz": 0.199, "highest_NQR_line_MHz": 0.151}, "H11": {"Vzz_1e21_V_per_m2": 2.75, "asymmetry": 0.03, "isotope": "2H", "quadrupole_coupling_size_MHz": 0.19, "highest_NQR_line_MHz": 0.144}, "O1": {"Vzz_1e21_V_per_m2": -15.2, "asymmetry": 0.14, "isotope": "17O", "quadrupole_coupling_size_MHz": 9.43, "highest_NQR_line_MHz": 2.82}, "O2": {"Vzz_1e21_V_per_m2": -22.0, "asymmetry": 0.7, "isotope": "17O", "quadrupole_coupling_size_MHz": 13.6, "highest_NQR_line_MHz": 3.8}, "O3": {"Vzz_1e21_V_per_m2": -21.8, "asymmetry": 0.74, "isotope": "17O", "quadrupole_coupling_size_MHz": 13.5, "highest_NQR_line_MHz": 3.72}, "O4": {"Vzz_1e21_V_per_m2": -22.0, "asymmetry": 0.69, "isotope": "17O", "quadrupole_coupling_size_MHz": 13.6, "highest_NQR_line_MHz": 3.8}, "O5": {"Vzz_1e21_V_per_m2": -22.0, "asymmetry": 0.67, "isotope": "17O", "quadrupole_coupling_size_MHz": 13.6, "highest_NQR_line_MHz": 3.81}, "N1": {"Vzz_1e21_V_per_m2": -8.89, "asymmetry": 0.09, "Vzz_axis": "at 87° to its shortest bond (to C)", "isotope": "14N", "quadrupole_coupling_size_MHz": 4.4, "highest_NQR_line_MHz": 3.4}, "N2": {"Vzz_1e21_V_per_m2": -2.44, "asymmetry": 0.15, "Vzz_axis": "at 61° to its shortest bond (to O)", "isotope": "14N", "quadrupole_coupling_size_MHz": 1.2, "highest_NQR_line_MHz": 0.949}, "N3": {"Vzz_1e21_V_per_m2": -2.42, "asymmetry": 0.06, "Vzz_axis": "at 61° to its shortest bond (to O)", "isotope": "14N", "quadrupole_coupling_size_MHz": 1.2, "highest_NQR_line_MHz": 0.916}}}, "structure": {"cell": {"a": 7.417, "b": 7.943, "c": 12.181, "alpha": 74.32, "beta": 73.86, "gamma": 87.91}, "sites": [["C", "2i", 0.0318, 0.1572, 0.2377], ["C", "2i", 0.0292, 0.3301, 0.9199], ["C", "2i", 0.0692, 0.8296, 0.0818], ["C", "2i", 0.1251, 0.2201, 0.6021], ["C", "2i", 0.1281, 0.3057, 0.2332], ["C", "2i", 0.1387, 0.1783, 0.7187], ["C", "2i", 0.1282, 0.0277, 0.1895], ["C", "2i", 0.2848, 0.2678, 0.5077], ["C", "2i", 0.3125, 0.1887, 0.7406], ["C", "2i", 0.32, 0.3249, 0.1779], ["C", "2i", 0.3236, 0.0439, 0.142], ["C", "2i", 0.42, 0.1939, 0.1349], ["C", "2i", 0.4572, 0.2747, 0.5314], ["C", "2i", 0.4726, 0.2382, 0.6465], ["H", "2i", 0.0107, 0.785, 0.4141], ["H", "2i", 0.0778, 0.5965, 0.0333], ["H", "2i", 0.0544, 0.4066, 0.2697], ["H", "2i", 0.106, 0.4127, 0.8337], ["H", "2i", 0.1193, 0.8541, 0.7254], ["H", "2i", 0.1286, 0.289, 0.9725], ["H", "2i", 0.2772, 0.301, 0.417], ["H", "2i", 0.3223, 0.1534, 0.8308], ["H", "2i", 0.3984, 0.9399, 0.1095], ["H", "2i", 0.392, 0.7541, 0.3379], ["H", "2i", 0.4295, 0.7912, 0.9037], ["O", "2i", 0.1882, 0.9114, 0.9938], ["O", "2i", 0.2229, 0.6676, 0.5441], ["O", "2i", 0.3279, 0.6003, 0.205], ["O", "2i", 0.3851, 0.6609, 0.668], ["O", "2i", 0.4194, 0.4865, 0.9008], ["N", "2i", 0.0251, 0.8829, 0.1863], ["N", "2i", 0.4169, 0.4897, 0.16], ["N", "2i", 0.3725, 0.6813, 0.5667]], "relaxed_in": "r²SCAN+rVV10", "starting_structure": "a measured one from the Crystallography Open Database"}, "ground_state": {"method": "r²SCAN+rVV10", "program": "dft", "energy_above_hull_meV_per_atom": 419, "magnetic_order": "none"}, "notes_on_the_results": {"notes": ["By Löwdin's projections, N1's p orbital along the axis of Vzz holds 1.58 electrons, and the two across it 1.18 each on average; N2's p orbital along the axis of Vzz holds 1.13 electrons, and the two across it 1.06 each on average; N3's p orbital along the axis of Vzz holds 1.13 electrons, and the two across it 1.06 each on average. These counts move charge from anions to cations, so they compare only between sites with like neighbours, and to about 0.03 electron. In our tests such counts followed large changes of a gradient, but not always those of about 10%.", "Where the asymmetry is near 1, Vzz's sign and axis say little.", "The remaining notes are on the crystal's structure and ground state.", "The crystal's relaxation moved far from the starting structure."]}, "run_times": {"this_property": ["r²SCAN+rVV10 single point with electric field gradients (66 atoms, 72 k-points): 39 s on 16 vCPUs (AMD EPYC).", "r²SCAN+rVV10 single point (66 atoms, 72 k-points): 49 s on 16 vCPUs (AMD EPYC).", "Together these used 23 vCPU-minutes."]}}